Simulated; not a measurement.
{"formula": "TiIrBi", "space_group": "F-43m", "property": "effective masses", "method": {"name": "r²SCAN without spin–orbit coupling or phonons, as the bare bands' conductivity masses, averaged over each edge's carriers at 300 K", "program": "The DFT code and BoltzTraP2 26.3.1", "known_error": "In our tests against HSE06 with spin–orbit coupling, r²SCAN's mean masses were 8% off for the electrons of 12 semiconductors and 13% off for the holes of nine, which were mostly too light."}, "notes": ["The distance to the next band is the least at one k-point, among the states within 0.1 eV of the edge.", "Spin–orbit coupling on its heavy atoms can change the masses markedly.", "Spin–orbit coupling splits a degenerate valence top, and in our tests on nine cubic crystals made the holes' density-of-states mass 1.8 times lighter."], "caution": "The crystal's structure or ground state is in some doubt; see the notes after the results.", "structure": {"cell": {"a": 6.267}, "sites": [["Ti", "4a", 0, 0, 0], ["Ir", "4c", 0.25, 0.25, 0.25], ["Bi", "4b", 0.5, 0.5, 0.5]], "relaxed_in": "r²SCAN", "starting_structure": "a calculated one from the Alexandria database"}, "values": {"electron_mass_mₑ": 0.3, "electron_density_of_states_mass_mₑ": 0.27, "effective_density_of_conduction_states_at_300_K_per_cm3": 3.5e+18, "conduction_bottom_at": "Γ", "distance_to_the_next_conduction_band_eV": 1.03, "hole_mass_mₑ": 0.89, "hole_density_of_states_mass_mₑ": 2.8, "effective_density_of_valence_states_at_300_K_per_cm3": 1.1e+20, "valence_top_at": "Γ", "distance_to_the_next_valence_band_eV": 0.0}, "ground_state": {"method": "r²SCAN", "program": "dft", "energy_above_hull_meV_per_atom": 77, "magnetic_order": "none"}, "notes_on_the_results": {"notes": ["Three bands meet at the valence top, to within 5 meV.", "The remaining notes are on the crystal's structure and ground state.", "Spin–orbit coupling narrows the gap in r²SCAN little, if at all. In our tests on such compounds of Pb, Bi or Po, that gap was typically 20 to 30% narrower than HSE06's, which may itself be too wide."]}, "run_times": {"this_property": ["r²SCAN single point with band energies, 7 runs (3 atoms, 7×7×7 k-mesh): from 5 s (bands at 1 k-point) to 16 s (bands at 320 k-points) on 4 vCPUs (AMD EPYC), summing to 61 s.", "BoltzTraP2, band interpolation and Boltzmann transport (3 atoms, 5 bands, 670 irreducible k-points): 52 s on 4 vCPUs (AMD EPYC).", "Together these used 7.5 vCPU-minutes."]}}